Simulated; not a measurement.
{"formula": "KZnSb", "space_group": "P-6m2", "property": "Mössbauer parameters", "of": {"nucleus": "121Sb"}, "method": {"name": "r²SCAN+rVV10", "program": "dft", "known_error": "In our tests its isomer shifts missed 16 measured ones by 0.5 mm/s on average, and its quadrupole couplings missed 83 measured ones of various elements, three of them Sb's, by 10% in the median."}, "notes": ["The parameters are for atoms at rest. Velocities are for the γ ray of 37.13 keV. The coupling is eQVzz, for the ground level's tabulated quadrupole moment Q of −543 mb (Stone, IAEA, INDC(NDS)-0833, 2021).", "The isomer shift is against InSb, from the density at the nucleus by a straight line that is fitted to the measured shifts of 16 sites. In our tests that line put InSb itself at +0.47 mm/s, and not at zero. How well it ranks similar crystals hasn't been tested.", "Spin–orbit coupling is left out, which can move the gradients at and beside Sb. In our tests it moved some heavy elements' by next to nothing, and Bi's in Bi₂Se₃ by over half.", "The remaining notes are on the crystal's structure and ground state.", "A real form can lie above another if it is made at high pressure or temperature. DFT can also misrank two forms, as r²SCAN puts rutile above anatase, and hcp Co above bcc.", "Without spin–orbit coupling, a narrow gap in r²SCAN+rVV10 of a compound of Sb, Te, Hg or Tl can be too wide as well as too narrow.", "With spin–orbit coupling a gap in r²SCAN+rVV10 is usually too narrow, so it needn't be nearer the real one than the gap without."], "values": {"sites": {"Sb": {"isomer_shift_mm_per_s": 1.35, "quadrupole_coupling_mm_per_s": 4.37, "Vzz_1e21_V_per_m2": -9.98, "asymmetry": 0, "Vzz_axis": "along c"}}}, "structure": {"cell": {"a": 4.493, "c": 5.282}, "sites": [["K", "1a", 0, 0, 0], ["Zn", "1d", "1/3", "2/3", 0.5], ["Sb", "1f", "2/3", "1/3", 0.5]], "relaxed_in": "r²SCAN+rVV10", "starting_structure": "a calculated one from the Materials Project"}, "ground_state": {"method": "r²SCAN+rVV10", "program": "dft", "energy_above_hull_meV_per_atom": 13, "magnetic_order": "none"}, "notes_on_the_results": {"notes": ["By Löwdin's projections, Sb's valence shell holds 1.76 s and 4.64 p electrons, of which the p orbital along the axis of Vzz holds 1.68 electrons, and the two across it 1.48 each on average. These counts move charge from anions to cations, so they compare only between sites with like neighbours, and to about 0.03 electron. In our tests an imbalance of under 0.2 electron followed the gradient poorly. In a few test crystals an s electron was worth about −19 mm/s of shift, and a p electron +1.", "The remaining notes are on the crystal's structure and ground state.", "The crystal lies 13 meV per atom above another structure of this formula, a measured one (COD 7221375) in space group P6_3/mmc."]}, "run_times": {"this_property": ["r²SCAN+rVV10 single point with electric field gradients (3 atoms, 567 k-points): 8 s on 4 vCPUs (AMD EPYC).", "r²SCAN+rVV10 single point (3 atoms, 567 k-points): 9 s on 4 vCPUs (AMD EPYC).", "Together these used 68 vCPU-seconds."]}}